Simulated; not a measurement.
{"formula": "MgHg2", "space_group": "I4/mmm", "property": "orbital make-up of the electronic states", "method": {"name": "r²SCAN, with Löwdin's projections of the states", "program": "our DFT code", "known_error": "In our tests on 61 crystals, our DFT code and VASP agreed within 0.05 eV on a centre and 1 point on a share nine times in ten, but another choice of orbitals often changes a share by 10 to 60% of itself, and typically moves a centre by 0.1 eV, or by 0.3 for an early metal's d and 0.7 for a metal's p."}, "notes": ["Our DFT code projects the states on free atoms' orbitals, made orthogonal by Löwdin's method, and our own script averages over energy, so counts and shares are approximate.", "A shell's centre is the mean energy of the middle 80% of its filled states, over all its element's atoms, and its marks are the means around their 10% and 90% points. Its count includes its share of the bonds, so a formally empty shell has one too.", "Energies are from the Fermi level, and states are counted down to −17 eV. A shell may have gaps between its marks, so its centre is a mean and needn't be a level. Weight in a distant band can pull a mark far out, and the centre too.", "Densities of states are of both spins, and are converged to about 5%, except beside narrow peaks and in dips. Those at the Fermi level are averaged over about 0.1 eV, so beside a steep edge they take in its tail.", "These states are calculated without spin–orbit coupling, which would split Hg 5d."], "caution": "Some of these results are doubtful; see the notes after them.", "structure": {"cell": {"a": 3.866, "c": 8.725}, "sites": [["Mg", "2a", 0, 0, 0], ["Hg", "4e", 0, 0, 0.3329]], "relaxed_in": "r²SCAN", "starting_structure": "a measured one from the Crystallography Open Database"}, "values": {"filled_shells": {"Hg 5d": {"electrons_per_atom": 10.0, "centre_eV": -7.88, "lower_mark_eV": -8.6, "upper_mark_eV": -7.1}}, "states_at_the_fermi_level_per_eV_per_atom": 0.25, "mean_states_per_eV_per_atom_in_ranges_from_the_fermi_level": {"−1.5 to 0 eV": 0.29, "−0.3 to 0 eV": 0.28, "0 to 0.3 eV": 0.26, "0 to 1.5 eV": 0.34}, "shares_at_the_fermi_level_percent": {"Hg 5d": 2, "the rest": 98}, "states_at_the_fermi_level_per_eV_per_atom_of_its_element": {"Hg 5d": 0.008}}, "ground_state": {"method": "r²SCAN", "program": "our DFT code", "energy_above_hull_meV_per_atom": 19, "magnetic_order": "none"}, "notes_on_the_results": {"notes": ["Within 1.5 eV of the Fermi level the density of states, per eV and atom and averaged over about 0.1 eV, is highest (0.40) at +0.75 eV. Within 1.5 eV of the Fermi level it is lowest (0.25) at the Fermi level.", "The rest of the states lies in shells that aren't named, such as most elements' outer s, or in no orbital, as between the atoms. At the Fermi level it is so large that the named shells are a poor description. Most metals' empty p shells aren't projected on, so their neighbours' counts and shares take in part of that weight."]}, "run_times": {"this_property": ["Our DFT code, r²SCAN single point with density of states (3 atoms, 10×10×10 k-mesh, 19×19×19 k-mesh for the density of states): 16 s on 4 vCPUs (AMD EPYC)."]}}